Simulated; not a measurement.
{"formula": "CsNiF3", "space_group": "P6_3/mmc", "property": "infrared spectrum", "method": {"name": "r²SCAN+U (U = 2.4 eV on Ni), from the harmonic vibrations at Γ and the Born charges, with those charges from Berry phases, and with the electronic permittivity in HSE06", "program": "dft", "known_error": "In our tests of r²SCAN on 200 measured infrared and Raman lines of 41 crystals, half of the frequencies were within 1.6% and nine in ten within 7%, soft ones worst, but no intensity was compared with a measurement; none of those tests was on a magnet."}, "notes": ["In our tests HSE06's electronic permittivity was 5% below the measured one in MnO, and 7 to 25% below PBEsol+U's in four oxides.", "By symmetry, the optical modes are A1g + E1g + 3E2g, seen in Raman spectra alone; 2A2u + 3E1u, seen in infrared spectra alone; and A2g + 2B1g + B1u + 2B2u + 2E2u, seen in neither.", "Only a few kinds of bond are examined in naming a mode's motion, so it may also stretch others.", "The lines are at their harmonic, transverse frequencies. Stability away from Γ wasn't calculated. Intensities are areas, averaged over directions and for a mole of the formula as it's written. A relative one has the largest as 100, and is null where symmetry forbids the line. Brackets give the direction of the field that is absorbed. Only the main shares of the kinetic energy are given.", "The remaining notes are on the crystal's structure and ground state.", "In our tests on five chlorides and bromides, the gap in r²SCAN with a U was up to 1.5 eV too narrow. We have tested no fluoride, whose gap may be several eV too narrow.", "r²SCAN+U can choose the wrong magnetic order, or give one to a crystal that really has none."], "caution": "Some of these results are doubtful; see the notes after them.", "values": {"infrared_active_lines": 5, "strongest_line_cm-1": 334, "its_intensity_km_per_mol": 318, "total_intensity_km_per_mol": 791, "highest_polar_longitudinal_frequency_cm-1": 460, "lines": [{"frequency_cm-1": 36, "symmetry": "A2u (∥ c)", "relative_intensity": 7, "raman_active": false, "kinetic_energy": "Cs 47%, Ni 27%, F 26%"}, {"frequency_cm-1": 42, "symmetry": "B1g", "relative_intensity": null, "raman_active": false, "kinetic_energy": "Cs 100%"}, {"frequency_cm-1": 71, "symmetry": "E2g", "relative_intensity": null, "raman_active": true, "kinetic_energy": "Cs 99%"}, {"frequency_cm-1": 91, "symmetry": "E1u (⊥ c)", "relative_intensity": 21, "raman_active": false, "kinetic_energy": "Cs 46%, Ni 27%, F 27%"}, {"frequency_cm-1": 104, "symmetry": "A2g", "relative_intensity": null, "raman_active": false, "kinetic_energy": "F 100%"}, {"frequency_cm-1": 163, "symmetry": "E2u", "relative_intensity": null, "raman_active": false, "kinetic_energy": "Ni 76%, F 24%"}, {"frequency_cm-1": 177, "symmetry": "B1u", "relative_intensity": null, "raman_active": false, "kinetic_energy": "F 100%"}, {"frequency_cm-1": 206, "symmetry": "E2g", "relative_intensity": null, "raman_active": true, "kinetic_energy": "F 99%"}, {"frequency_cm-1": 241, "symmetry": "E1g", "relative_intensity": null, "raman_active": true, "kinetic_energy": "F 100%", "motion": "stretches Ni–F"}, {"frequency_cm-1": 254, "symmetry": "E1u (⊥ c)", "relative_intensity": 23, "raman_active": false, "kinetic_energy": "F 87%"}, {"frequency_cm-1": 289, "symmetry": "B2u", "relative_intensity": null, "raman_active": false, "kinetic_energy": "Ni 54%, F 46%"}, {"frequency_cm-1": 315, "symmetry": "E2u", "relative_intensity": null, "raman_active": false, "kinetic_energy": "F 76%, Ni 24%", "motion": "stretches Ni–F"}, {"frequency_cm-1": 329, "symmetry": "E2g", "relative_intensity": null, "raman_active": true, "kinetic_energy": "F 100%", "motion": "stretches Ni–F"}, {"frequency_cm-1": 334, "symmetry": "A2u (∥ c)", "relative_intensity": 100, "raman_active": false, "kinetic_energy": "F 51%, Ni 49%", "motion": "stretches Ni–F"}, {"frequency_cm-1": 375, "symmetry": "B1g", "relative_intensity": null, "raman_active": false, "kinetic_energy": "F 100%", "motion": "stretches Ni–F"}, {"frequency_cm-1": 408, "symmetry": "E1u (⊥ c)", "relative_intensity": 98, "raman_active": false, "kinetic_energy": "F 63%, Ni 37%", "motion": "stretches Ni–F"}, {"frequency_cm-1": 441, "symmetry": "A1g", "relative_intensity": null, "raman_active": true, "kinetic_energy": "F 100%", "motion": "stretches Ni–F"}, {"frequency_cm-1": 460, "symmetry": "B2u", "relative_intensity": null, "raman_active": false, "kinetic_energy": "F 54%, Ni 46%", "motion": "stretches Ni–F"}]}, "structure": {"cell": {"a": 6.24, "c": 5.216}, "sites": [["Cs", "2c", "1/3", "2/3", 0.25], ["Ni", "2a", 0, 0, 0], ["F", "6h", 0.8578, 0.7156, 0.25]], "relaxed_in": "r²SCAN+U (U = 2.4 eV on Ni)", "starting_structure": "a calculated one from the Materials Project"}, "ground_state": {"method": "r²SCAN+U", "program": "dft", "energy_above_hull_meV_per_atom": 8, "magnetic_order": "ferromagnetic", "kind_of_order_is_decided_in_this_method": false}, "notes_on_the_results": {"notes": ["The second strongest line, at 408 cm⁻¹, is 98% as strong as the strongest, so a small error could make them change places.", "The Born charges, as means over directions and each element's atoms, are 1.36 for Cs, 1.91 for Ni and −1.09 for F. A line's dipole needn't follow from the mean Born charges, since their principal values run from 1.64 to 2.45 for Ni.", "The remaining notes are on the crystal's structure and ground state.", "The crystal lies 8 meV per atom above another structure of this formula, one from the Materials Project in space group R-3m.", "The magnetic order is undecided, since the lowest states are too close to rank with confidence."]}, "run_times": {"this_property": ["r²SCAN+U finite-difference Γ-point phonons with their ground state (10 atoms, 80 k-points, spin-polarised): 65 s on 16 vCPUs (Intel Xeon).", "r²SCAN+U single point with Berry-phase polarisation, 7 runs (10 atoms, 80 k-points, spin-polarised): 11 to 42 s each on 4 vCPUs (Intel Xeon), summing to 3.2 min.", "HSE06 single point (10 atoms, 3×3×3 k-mesh, spin-polarised): 18 s on 16 vCPUs (Intel Xeon).", "HSE06 DFPT permittivity and Born charges with their ground state (10 atoms, 3×3×3 k-mesh, further k-points of its own for the field's response, spin-polarised): 2.8 min on 16 vCPUs (Intel Xeon).", "Together these used 80 vCPU-minutes."]}}